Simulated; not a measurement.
{"formula": "Sr2PtGa3Al4", "space_group": "P-4m2", "property": "relaxed structure and formation energy", "method": {"name": "r²SCAN", "program": "dft", "known_error": "On alloys and other crystals with few anions or none in our tests, it missed measured formation enthalpies by 0.05 eV per atom and volumes by 1.5% on average. Its competing phases and elements may have used any of our builds. Put on one zero, their energies agreed within 0.13 meV per atom in nine of ten, but about one magnetic run in fifty ended in another state."}, "notes": ["A learned potential took the relaxation's first steps, and DFT finished it. No distortion of lower symmetry was looked for, except any that an order of spins or orbitals brings, so the crystal may be unstable against one.", "The values with spin–orbit coupling rest on a further run, with no atom moved. All the others leave it out.", "The hull is built from a list of measured and predicted phases of these elements, in the same method. Most of those were relaxed by a learned potential and then loosely by DFT, which in a few left the potential's cell as it was.", "In our tests the cohesive energies of 22 transition metals missed by 0.4 eV per atom on average, and a compound carries its elements' errors in proportion.", "The states at the Fermi level are averaged over about 0.1 eV.", "A label such as Ga1 counts that element's sites, in the structure's order.", "The formation energy is relative to fcc Sr (ferromagnetic in r²SCAN, unlike the real metal; the moments lower that metal by about 8 meV per Sr atom), fcc Pt, α-Ga and fcc Al.", "Our list of phases has no other structure of this formula, so none was compared."], "structure": {"cell": {"a": 4.332, "c": 10.99}, "sites": [["Sr", "2g", 0, 0.5, 0.2439], ["Pt", "1a", 0, 0, 0], ["Ga", "1b", 0.5, 0.5, 0], ["Ga", "2g", 0, 0.5, 0.6399], ["Al", "1c", 0.5, 0.5, 0.5], ["Al", "1d", 0, 0, 0.5], ["Al", "2g", 0, 0.5, 0.8786]], "relaxed_in": "r²SCAN", "before_relaxation": {"source": "a calculated one from the Alexandria database", "space_group": "P-4m2", "cell": {"a": 4.376, "c": 10.996}, "sites": [["Sr", "2g", 0, 0.5, 0.2456], ["Pt", "1a", 0, 0, 0], ["Ga", "1b", 0.5, 0.5, 0], ["Ga", "2g", 0, 0.5, 0.6392], ["Al", "1c", 0.5, 0.5, 0.5], ["Al", "1d", 0, 0, 0.5], ["Al", "2g", 0, 0.5, 0.8776]]}}, "values": {"formation_energy_eV_per_atom": -0.56, "energy_above_hull_meV_per_atom": 95, "cohesive_energy_eV_per_atom": 3.78, "band_gap_eV": 0.0, "states_at_fermi_level_per_eV_per_atom": 0.3, "unenhanced_sommerfeld_coefficient_mJ_per_K2_per_mol_of_atoms": 0.71, "density_g_per_cm3": 5.53, "volume_Å3_per_atom": 20.62, "magnetic_order": "none", "formation_energy_with_spin_orbit_eV_per_atom": -0.554, "band_gap_with_spin_orbit_eV": 0.0, "states_at_fermi_level_with_spin_orbit_per_eV_per_atom": 0.31, "dimensions_of_bonding": 3, "is_polar": false, "nearest_neighbours_Å": {"Ga–Al": 2.54, "Pt–Al": 2.54, "Sr–Ga": 3.32}, "neighbours": {"Sr": "6 Ga (4 at 3.32 and 2 at 3.45 Å), 8 Al (4 at 3.35 and 4 at 3.55 Å) and 2 Pt at 3.45 Å", "Pt": "4 Al at 2.54 Å, 4 Ga at 3.06 Å and 4 Sr at 3.45 Å [distorted cuboctahedron]", "Ga1": "4 Al at 2.54 Å, 4 Pt at 3.06 Å and 4 Sr at 3.45 Å [distorted cuboctahedron]", "Ga2": "5 Al (1 at 2.62 and 4 at 2.66 Å) and 4 Sr at 3.32 Å", "Al1 and Al2": "4 Ga at 2.66 Å, 4 Al at 3.06 Å and 4 Sr at 3.55 Å [distorted cuboctahedron]", "Al3": "2 Pt at 2.54 Å, 3 Ga (2 at 2.54 and 1 at 2.62 Å) and 4 Sr at 3.35 Å"}, "lowest_mixture_of_other_formulas": [{"formula": "SrGa2Al2", "space_group": "I4/mmm", "share_of_atoms": 0.375, "formation_energy_eV_per_atom": -0.433, "structure_is_from": "the Materials Project"}, {"formula": "Sr2Pt3Al8", "space_group": "P4_2/nmc", "share_of_atoms": 0.325, "formation_energy_eV_per_atom": -0.875, "structure_is_from": "OQMD"}, {"formula": "SrGa2", "space_group": "P6/mmm", "share_of_atoms": 0.225, "formation_energy_eV_per_atom": -0.602, "structure_is_from": "the Materials Project"}, {"formula": "PtAl2", "space_group": "Fm-3m", "share_of_atoms": 0.075, "formation_energy_eV_per_atom": -0.966, "structure_is_from": "the Materials Project"}], "energy_above_that_mixture_meV_per_atom": 95}, "notes_on_the_results": {"notes": ["No moments survive from a start with parallel spins."]}, "run_times": {"relaxation_and_ground_state": ["The learned potential PET-MAD, first guess at the structure, which DFT may not use (10 atoms): 16 s on 4 vCPUs (AMD EPYC).", "r²SCAN single point, 4 runs (10 atoms): from 7 s (144 k-points, light settings) to 20 s (432 k-points) on 4 vCPUs (AMD EPYC), summing to 58 s.", "r²SCAN relaxation (10 atoms, 196 k-points, 5 steps): 10 s on 16 vCPUs (AMD EPYC).", "r²SCAN single point with band energies (10 atoms, 256 k-points, bands at 121 k-points): 10 s on 16 vCPUs (AMD EPYC).", "r²SCAN single point with density of states (10 atoms, 147 k-points, 1,176-point k-mesh for the density of states): 8 s on 16 vCPUs (AMD EPYC).", "r²SCAN+SOC single point with density of states (10 atoms, 147 k-points, 1,176-point k-mesh for the density of states): 28 s on 16 vCPUs (AMD EPYC).", "Together these used 20 vCPU-minutes."]}}